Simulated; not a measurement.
{"title": "A matched pair for the selective deposition of Al₂O₃: AlMe₂(OiPr), with AcOH as the inhibitor, on W(110) and on SiO₂", "precursor": "AlMe₂(OiPr) [isopropoxodimethylaluminium]", "inhibitor": "AcOH [acetic acid]", "co-reactant": "H₂O [water]", "series": ["Selective deposition: each precursor, after AcOH [acetic acid], on two surfaces. The first is bare W(110), and the second is amorphous SiO₂ with 4.1 OH per nm²", "Selective deposition: AlMe₂(OiPr) [isopropoxodimethylaluminium], after each inhibitor, on two surfaces. The first is bare W(110), and the second is amorphous SiO₂ with 4.1 OH per nm²"], "method": "Plane-wave PAW DFT, on periodic slabs. Learned potentials quenched any glass and proposed the poses and paths, and r²SCAN+rVV10 refined the lowest, so it gives the structures, bond lengths and charges. The other functionals' energies are single points on those structures, with hybrids only where the slab has a gap. A lower pose or path may exist, and only a few sorts of first reaction were searched. On a layer those were up to three sorts at what is left of the surface, and one attack on the inhibitor.", "known_errors": "Such calculations failed our test of whether they predict a measured selectivity. A kinetic rule, which we fixed beforehand, turned their energies into a call of growth on one surface, on the other, or with no selectivity. It was right for 22 of 50 published cases (44%), where always saying “no selectivity” is right for 25. Of the 25 selective cases it got 6 and had 3 backwards, and it called 9 of the other 25 selective. Where all the functionals agreed it was right for 19 of 38. On 24 further cases it got 11, as does that same guess. This tests the slabs, the energies and that rule together, and says nothing of any one energy's accuracy. The simpler comparisons of rates that are given here weren't tested themselves, and neither they nor the methods' agreement should be read as a forecast of whether or where a film grows. Each surface is one small, ideal patch, which is taken to stay as it is. A rate is that of the most reactive site that was found, however scarce, so a face with few such sites can seem as reactive as one with many. Steps, grain boundaries, dirt, later reactions, the precursor's decomposition in the gas and the growth of nuclei are left out, so a ratio of first steps' rates isn't a film's selectivity. This method's transition states missed our check against measurements: r²SCAN+rVV10 put 18 of 19, mostly of small molecules on silicon and metals, lower against the gas than experiments do, and was off by 0.38 eV on average (76% of their mean size, or 3.7 decades in a rate at 250 °C), and rev-vdW-DF2 by 0.30 eV (59%). A second check judged r²SCAN+rVV10's mean errors by pass marks that we fixed beforehand. Its measurements are mostly of small molecules, and its desorptions mostly of weakly bound ones, near 200 K. The 55 free-energy barriers to desorption from metals were 22% off, mostly too high, which passes, but is no better than guessing one value for all (rev-vdW-DF2 was 30% off, mostly too low, and misses). Without Au and Ag r²SCAN+rVV10's error is 32%, which would miss. The 31 on bare oxides and graphite were 18% off, which passes (rev-vdW-DF2 was 29% off, and misses). The 20 prefactors of desorption were 1.5 decades off, mostly too high, which only just passes, but is no better than guessing one value for all. The 16 free-energy barriers to a first reaction on metals were 26% off, mostly too low, which misses (rev-vdW-DF2 was 26% off, mostly too low, and misses). The 14 free-energy barriers to a layer's decomposition on metals were 51% off, mostly too high, which misses, and is no better than guessing one value for all (rev-vdW-DF2 was 50% off, and misses). The worst was four times too high, in a perfect layer that left its fragments no free site, and 3 more layers gave no value. The 10 chances that a precursor reacts at a collision were 4.2 decades off, too high in 8, which misses, and is no better than guessing one value for all (rev-vdW-DF2 was 4.0 decades off, too high in 8, and misses). About half of those references are our estimates from the dose that saturates a face, whereas the calculation is for its best site. The 12 chances that H₂ or CH₄ reacts at a collision with a metal were 1.6 decades off, too high in 12, which passes (rev-vdW-DF2 was 1.0 decades off, too high in 10, and passes). The 43 full layers' densities were 27% off, which misses. On metals the outcome was right for 42 of 43 molecules that react on heating, and 18 of 27 that leave whole, which misses. Another 5 of its slowest cases hadn't ended. No rate was checked for a precursor of Mo, Ru or Hf, on a native oxide, or for any precursor on a layer. The SiO₂ slab isn't in its lowest form. The values here count from the slab as it was prepared, unless they say otherwise.", "definitions": "Energies are electronic ones, in eV, with no zero-point term. A binding energy, a top and a reaction energy count from the surface and the molecule apart, and are negative where they lie lower. A reaction's top is its highest saddle, or what stands in for one, and its products may lie higher still. Its barrier is that top above the whole molecule's bound state, as it's given. No barrier was searched between that state and the gas or a path's start, so the desorption barrier is taken as the binding's size. A reaction's values are those of the site where its path was followed, and its product may lie lower at another. A table of the fastest reaction's rates takes each method's own fastest at each temperature. But on a layer each reaction's way in from the gas was followed too, and gives the top where it's the harder step. A layer's loss counts from the intact layer, with any co-reactant apart. It's that of one of the better-held molecules, so a weaker one may go sooner, and the last ones later. A method that has no value for it is given r²SCAN+rVV10's in the fates. Those and the uptakes are a freshly dosed layer's, before any co-reactant. A star marks what is bound to the surface, and ·H a molecule or ligand that has taken up a hydrogen.", "rates": {"about": "Rates are by transition-state theory, from each named method's energies on r²SCAN+rVV10's structures, with a value for each temperature. The spread is the range of the methods' logarithms. rev-vdW-DF2 and optB88-vdW are close kin, so their agreement shows little. Gases are ideal, with their translation, rigid rotation, symmetry number and spin. Calculated vibrations are r²SCAN+rVV10's harmonic ones, of the whole molecule and of the surface's light atoms that it engages. A small imaginary one counts as real, and any under 50 cm⁻¹ is raised to that. Estimated vibrations come from a rule of ours, which turns a gas's rigid motions into soft vibrations and is fitted to calculated ones, so their prefactors are only typical ones. On 919 calculated states, most of them outside that fit, it misses the free energy's thermal part by 12% on average (about 13-fold in a rate at 280 °C), and by far more with bulky ligands, so it's shifted to match a like calculated state where there is one. For a bulky precursor that is bonded or reacting on an insulator's layer, that shift instead comes from fits of ours to how tightly its structure is held, made on about 4,000 calculated states. With each face left out in turn, they miss those states' thermal part by 5% on average (about threefold in a rate at 250 °C). They're less sure in the most crowded states, and at a top that is no saddle. On a conductor's layer the same fits are used, and are less sure, since they were made on insulators. They're corrected there by half of their mean miss on the clean face, for that precursor or else for others. Every site is taken to cover 0.2 nm², to match the calculated one, to ignore its neighbours and to trap each molecule that strikes it while it's empty. Desorption follows from that by detailed balance. “At once” marks a constant over kT/h, about 10¹³ s⁻¹, where this theory fails and no spread is given. A reaction's rate is how fast an unreacted site is converted for good, if that were its only reaction. A product can fall back until its by-product leaves, or until a further step uses it up, which is assumed to take a second. Only the time that a site spends unreacted is counted, so a rate can exceed that step's. A reaction with no barrier, whose product lies below the bound molecule, is taken straight from the gas, with no wait as that molecule, so its rate is an upper limit. A layer's group that leaves as a molecule counts as lost only once it's in the gas. An H atom that splits off an arriving molecule on a metal is assumed not to return. The rate includes the wait for a molecule, so it can't exceed the collisions, and methods that all reach that limit may still differ on the barrier. Tunnelling, other conformers and a weakly bound molecule's free gliding are left out, so the spread isn't the whole error. These are single steps on an ideal face, and not rates of growth.", "celsius": [150, 250, 350], "pressures_Pa": {"precursor": 10, "inhibitor": 100, "co-reactant": 100}}, "surfaces": {"W(110)": {"is": "bare W(110)", "work_function_eV": {"r²SCAN+rVV10": 4.99}}, "SiO₂": {"is": "amorphous SiO₂ with 4.1 OH per nm²", "note": "This is one patch of 1.5 nm² of one glass, whose sites differ from each other and from other patches'. It has strained small rings, and hollows about 5 Å deep.", "its_form_here": "These are the values of another form of the surface, 0.02 eV below the prepared one in r²SCAN+rVV10, to which it relaxed once a molecule was taken off.", "slab's_band_edges_from_the_vacuum_eV": {"r²SCAN+rVV10": {"highest_filled": -7.92, "lowest_empty": -1.73}, "HSE06-D3(BJ)": {"highest_filled": -8.86, "lowest_empty": -1.55}}}}, "precursor_on_the_clean_surfaces": {"W(110)": {"whole_molecule": {"held_by": "1 bond between its O and the face's W, 3 bonds between its Al and the face's W and 1 bond between its C and the face's W", "shortest_distances_Å": {"its O to the face's W": 2.08, "its Al to the face's W": 2.77, "its C to the face's W": 2.5}, "its_most_stretched_bond": "Al–O, by 8%", "bader_charge_of_the_bound_molecule_e": 0.01, "binding_energy_eV": {"r²SCAN+rVV10": -3.0, "rev-vdW-DF2": -2.58, "optB88-vdW": -2.58, "spread": "0.42 eV (14%)"}, "vibrations": "calculated", "desorption": {"log10_prefactor_per_second_at_250_C": 20.0, "log10_rate_constant_per_second": {"r²SCAN+rVV10": [-15.2, -8.4, -3.9], "rev-vdW-DF2": [-10.2, -4.4, -0.5], "optB88-vdW": [-10.2, -4.4, -0.5], "spread": [5.0, 4.0, 3.4]}}}, "fastest_reaction_by_r²SCAN+rVV10_at_250_C": {"equation": "AlMe₂(OiPr) → AlC₄H₁₀O* + CH₃*", "doubts": ["Some of these results are doubtful; see the notes after them."], "sort": "a reaction in which its Al–C bond parts", "lengths_at_its_top_Å": {"Al–C, parting": 2.17}, "bader_charge_of_the_gas's_atoms_at_its_end_e": -0.39, "reaction_energy_eV": {"r²SCAN+rVV10": -3.46, "rev-vdW-DF2": -2.96, "optB88-vdW": -2.83, "spread": "0.63 eV (18%)"}, "vibrations": "calculated and estimated", "notes_on_the_results": {"doubts": ["Its top has no imaginary vibration among the atoms that were moved, so it's very flat, or needs more of the face to move.", "Its reaction energy is that of a lower form of the product, to which no way was calculated."]}}, "other_reactions": [{"equation": "AlMe₂(OiPr) → AlMe(OiPr)* + Me*", "doubts": ["Some of these results are doubtful; see the notes after them."], "r²SCAN+rVV10": {"reaction_energy_eV": -3.46}, "notes_on_the_results": {"doubts": ["Its top has no imaginary vibration among the atoms that were moved, so it's very flat, or needs more of the face to move.", "Its reaction energy is that of a lower form of the product, to which no way was calculated."]}}]}, "SiO₂": {"cell": "1.45 nm², 101 atoms before the gas, 1×1 k-points and 540 eV", "whole_molecule": {"held_by": "1 bond between its Al and the face's O and 1 hydrogen bond between its O and the face's H", "shortest_distances_Å": {"its Al to the face's O": 1.99, "its O to the face's H": 1.37}, "its_most_stretched_bond": "Al–O, by 5%", "bader_charge_of_the_bound_molecule_e": 0.12, "binding_energy_eV": {"r²SCAN+rVV10": -1.82, "rev-vdW-DF2": -1.62, "optB88-vdW": -1.93, "HSE06-D3(BJ)": -1.81, "ωB97M-V": -1.75, "spread": "0.31 eV (17%)"}, "vibrations": "calculated", "desorption": {"log10_prefactor_per_second_at_250_C": 20.6, "log10_rate_constant_per_second": {"r²SCAN+rVV10": [-0.5, 3.6, 6.3], "rev-vdW-DF2": [2.0, 5.5, 7.9], "optB88-vdW": [-1.8, 2.5, 5.4], "HSE06-D3(BJ)": [-0.4, 3.6, 6.3], "ωB97M-V": [0.4, 4.2, 6.9], "spread": [3.8, 3.0, 2.5]}}}, "fastest_reaction_by_r²SCAN+rVV10_at_250_C": {"equation": "O–H* + AlMe₂(OiPr) → O–AlMe₂* + iPrOH", "doubts": ["Some of these results are doubtful; see the notes after them."], "sort": "exchange of its OiPr with the face's O–H", "reaction_energy_with_the_by_product_in_the_gas_eV": {"r²SCAN+rVV10": -1.16, "optB88-vdW": -1.08, "HSE06-D3(BJ)": -1.17, "ωB97M-V": -1.14}, "desorption_barrier_of_the_by_product_eV": {"r²SCAN+rVV10": 0.92, "rev-vdW-DF2": 0.85, "optB88-vdW": 0.93, "HSE06-D3(BJ)": 0.87, "ωB97M-V": 0.87, "spread": "0.08 eV (9%)"}, "vibrations": "calculated", "notes_on_the_results": {"doubts": ["No barrier was found on the path to its product, so its rate is an upper limit."]}}, "other_reactions": [{"equation": "O–H* + AlMe₂(OiPr) → O–AlMe(OiPr)* + CH₄", "r²SCAN+rVV10": {"reaction_energy_with_the_by_product_in_the_gas_eV": -3.22}}, {"equation": "AlMe₂(OiPr) → AlC₄H₁₀O* + CH₃*", "r²SCAN+rVV10": {"reaction_energy_eV": -2.13}}]}}, "inhibitor_on_the_clean_surfaces": {"W(110)": {"doubts": ["Some of these results are doubtful; see the notes after them."], "whole_molecule": {"held_by": "1 bond between its C and the face's W and 3 bonds between its O and the face's W", "shortest_distances_Å": {"its C to the face's W": 2.2, "its O to the face's W": 2.11}, "its_most_stretched_bond": "C–O, by 21%", "bader_charge_of_the_bound_molecule_e": -1.06, "binding_energy_eV": {"r²SCAN+rVV10": -2.12, "rev-vdW-DF2": -1.82, "optB88-vdW": -1.83, "spread": "0.30 eV (14%)"}, "vibrations": "calculated", "desorption": {"log10_prefactor_per_second_at_250_C": 18.9, "log10_rate_constant_per_second": {"r²SCAN+rVV10": [-5.9, -1.2, 2.0], "rev-vdW-DF2": [-2.4, 1.7, 4.5], "optB88-vdW": [-2.5, 1.6, 4.4], "spread": [3.5, 2.9, 2.5]}}}, "fastest_reaction_by_r²SCAN+rVV10_at_250_C": {"equation": "AcOH → OAc* + H*, by O–H scission", "sort": "scission of its O–H bond", "lengths_at_its_top_Å": {"O–H, parting": 1.28}, "bader_charge_of_the_gas's_atoms_at_its_end_e": -1.18, "reaction_energy_eV": {"r²SCAN+rVV10": -3.07, "rev-vdW-DF2": -2.72, "optB88-vdW": -2.76, "spread": "0.35 eV (11%)"}, "vibrations": "calculated and estimated", "log10_prefactor_per_second_at_250_C": 15.1}, "other_reactions": [{"equation": "AcOH → C₂H₃O₂* + H*, by C–H scission", "doubts": ["Some of these results are doubtful; see the notes after them."], "r²SCAN+rVV10": {"reaction_energy_eV": -2.24}, "notes_on_the_results": {"doubts": ["Its reaction energy is that of a lower form of the product, to which no way was calculated."]}}], "notes_on_the_results": {"doubts": ["The bound molecule has a bond far longer than in the gas (C–O, by 21%), so it's only loosely called whole."]}}, "SiO₂": {"cell": "1.45 nm², 101 atoms before the gas, 1×1 k-points and 540 eV", "whole_molecule": {"held_by": "2 hydrogen bonds between its O and the face's H and 1 hydrogen bond between its H and the face's O", "shortest_distances_Å": {"its O to the face's H": 1.74, "its H to the face's O": 1.82}, "bader_charge_of_the_bound_molecule_e": 0.03, "binding_energy_eV": {"r²SCAN+rVV10": -1.1, "rev-vdW-DF2": -1.05, "optB88-vdW": -1.18, "HSE06-D3(BJ)": -1.12, "ωB97M-V": -1.06, "spread": "0.13 eV (12%)"}, "vibrations": "calculated", "desorption": {"log10_prefactor_per_second_at_250_C": 17.8, "log10_rate_constant_per_second": {"r²SCAN+rVV10": [5.9, 8.2, 9.7], "rev-vdW-DF2": [6.5, 8.7, 10.1], "optB88-vdW": [4.9, 7.4, 9.0], "HSE06-D3(BJ)": [5.7, 8.0, 9.6], "ωB97M-V": [6.4, 8.6, 10.0], "spread": [1.6, 1.3, 1.1]}}}, "fastest_reaction_by_r²SCAN+rVV10_at_250_C": {"equation": "OH* + AcOH → OAc* + H₂O", "sort": "condensation of its O–H with the face's O–H group", "lengths_at_its_top_Å": {"O–H, parting": 1.17, "Si–O, parting": 1.78, "H–O, forming": 1.22, "Si–O, forming": 1.84}, "reaction_energy_with_the_by_product_in_the_gas_eV": {"r²SCAN+rVV10": 0.02, "rev-vdW-DF2": 0.08, "optB88-vdW": -0.01, "HSE06-D3(BJ)": 0.03, "ωB97M-V": -0.02, "spread": "0.10 eV"}, "the_same_with_the_product_settled_to_a_lower_form_which_the_rates_do_not_use_eV": {"r²SCAN+rVV10": -0.14, "rev-vdW-DF2": -0.14, "optB88-vdW": -0.2, "HSE06-D3(BJ)": -0.17, "ωB97M-V": -0.16, "spread": "0.06 eV (43%)"}, "desorption_barrier_of_the_by_product_eV": {"r²SCAN+rVV10": 0.55, "rev-vdW-DF2": 0.53, "optB88-vdW": 0.59, "HSE06-D3(BJ)": 0.54, "ωB97M-V": 0.48, "spread": "0.11 eV (20%)"}, "vibrations": "calculated", "log10_prefactor_per_second_at_250_C": 12.2}, "other_reactions": [{"equation": "AcOH → OAc* + H*, by O–H scission, opening one of the face's Si–O bonds", "doubts": ["Its top is the highest structure on the lowest way through all that DFT's search calculated, and may be no true saddle.", "Some of these results are doubtful; see the notes after them."], "r²SCAN+rVV10": {"reaction_energy_eV": -0.92}, "notes_on_the_results": {"doubts": ["At 250 °C its product mostly falls back.", "Its top has no imaginary vibration among the atoms that were moved, so it's very flat, or needs more of the face to move."]}}]}}, "inhibitor_layers": {"W(110)": {"molecules_in_the_cell": 11, "molecules_per_nm2": 7.4, "height_Å": 4.7, "bonds_to_the_face": {"O–W": {"for_each_molecule": 1.9, "mean_Å": 2.08}}, "share_of_the_face_hidden_from_above": 0.98, "widest_opening_from_above_Å": 0.5, "widest_opening_with_one_missing_Å": 0.9, "energy_of_adding_the_first_eV": {"r²SCAN+rVV10": -2.27, "rev-vdW-DF2": -2.1, "optB88-vdW": -2.2, "spread": "0.17 eV (7%)"}, "loss_by_heat": {"equation": "C₂H₃O₂* → C₂H₃O* + O*", "doubts": ["An acid's layer on a metal may also decompose by C–H scission, which wasn't searched, and so may go far sooner than this.", "Some of these results are doubtful; see the notes after them."], "reaction_energy_eV": {"r²SCAN+rVV10": 2.0, "rev-vdW-DF2": 1.94, "optB88-vdW": 1.96, "spread": "0.06 eV (3%)"}, "vibrations": "calculated and estimated", "log10_rate_of_crossing_its_top_per_molecule_per_second": {"r²SCAN+rVV10": [-12.4, -7.5, -4.1], "rev-vdW-DF2": [-11.5, -6.8, -3.5], "optB88-vdW": [-12.0, -7.2, -3.9], "spread": [0.9, 0.7, 0.6]}, "notes_on_the_results": {"doubts": ["By r²SCAN+rVV10 at 250 °C its product mostly falls back, so its rate of crossing is an upper limit on its decomposing by this path.", "In C₂H₃O₂* → C₂H₃O* + O* nothing was followed to the gas. Its products lie where the path ended, which may be far above their lowest places. So the molecule may decompose nearly as fast as it crosses that top.", "The layer is crowded, in that its weakest molecule gains 1.5 eV less than a lone one in r²SCAN+rVV10. Any one molecule's loss can relieve that, so a fast loss may only thin the layer."]}}, "loss_by_H₂O": {"equation": "C₂H₃O₂* + H₂O → AcOH + OH*", "doubts": ["Some of these results are doubtful; see the notes after them."], "reaction_energy_with_the_by_product_in_the_gas_eV": {"r²SCAN+rVV10": 1.15, "optB88-vdW": 1.14}, "the_same_with_the_product_settled_to_a_lower_form_which_the_rates_do_not_use_eV": {"r²SCAN+rVV10": 0.74, "rev-vdW-DF2": 0.55, "optB88-vdW": 0.64, "spread": "0.19 eV (26%)"}, "vibrations": "calculated", "log10_rate_per_molecule_per_second": {"r²SCAN+rVV10": [-23.5, -18.8, -15.6], "rev-vdW-DF2": [-25.2, -20.2, -16.8], "optB88-vdW": [-25.2, -20.1, -16.7], "spread": [1.7, 1.4, 1.2]}, "notes_on_the_results": {"doubts": ["Its saddle is DFT's version of a proposed path's top, and wasn't joined to the reactants and the product, so a higher one may lie on the way.", "The layer is crowded, in that its weakest molecule gains 1.5 eV less than a lone one in r²SCAN+rVV10. Any one molecule's loss can relieve that, so a fast loss may only thin the layer."]}}}, "SiO₂": {"form": "a layer of C₂H₃O₂ from AcOH, held by O–Si bonds, in place of some of the face's OH (AcOH + OH* → C₂H₃O₂* + H₂O)", "molecules_in_the_cell": 5, "molecules_per_nm2": 3.4, "height_Å": 2.2, "bonds_to_the_face": {"O–Si": {"for_each_molecule": 1.0, "mean_Å": 1.65}}, "hydrogen_bonds": {"the face's O–H to its O": {"for_each_molecule": 0.2, "mean_Å": 1.73}}, "share_of_the_face_hidden_from_above": 0.6, "widest_opening_from_above_Å": 4.5, "widest_opening_with_one_missing_Å": 7.0, "face's_protons_left_in_the_cell": {"O–H": 1}, "energy_of_adding_the_first_eV": {"r²SCAN+rVV10": -0.14, "rev-vdW-DF2": -0.14, "optB88-vdW": -0.2, "HSE06-D3(BJ)": -0.17, "ωB97M-V": -0.16, "spread": "0.06 eV (43%)"}, "loss_by_heat": {"equation": "C₂H₃O₂* + H* → AcOH", "doubts": ["Some of these results are doubtful; see the notes after them."], "reaction_energy_with_the_by_product_in_the_gas_eV": {"r²SCAN+rVV10": 1.58, "rev-vdW-DF2": 1.35, "optB88-vdW": 1.54, "HSE06-D3(BJ)": 1.57, "ωB97M-V": 1.6, "spread": "0.25 eV (16%)"}, "vibrations": "calculated", "log10_rate_per_molecule_per_second": {"r²SCAN+rVV10": [0.2, 3.3, 5.2], "rev-vdW-DF2": [2.6, 4.8, 6.3], "optB88-vdW": [0.8, 3.9, 5.8], "HSE06-D3(BJ)": [0.0, 2.8], "ωB97M-V": [0.0, 3.3, 5.2]}, "notes_on_the_results": {"doubts": ["The step C₂H₃O₂* + H* → AcOH uses up a cell's 1 remaining acidic H, so by itself it can take at most 1 of its 5 molecules, and only thins the layer.", "The layer is crowded, in that its weakest molecule gains 0.3 eV less than a lone one in r²SCAN+rVV10. Any one molecule's loss can relieve that, so a fast loss may only thin the layer."]}}, "loss_by_H₂O": {"equation": "C₂H₃O₂* + H₂O → AcOH + OH*", "doubts": ["Some of these results are doubtful; see the notes after them."], "reaction_energy_with_the_by_product_in_the_gas_eV": {"r²SCAN+rVV10": 0.1, "rev-vdW-DF2": 0.1, "optB88-vdW": 0.23, "HSE06-D3(BJ)": 0.15, "ωB97M-V": 0.18, "spread": "0.13 eV (130%)"}, "vibrations": "calculated", "log10_rate_per_molecule_per_second": {"r²SCAN+rVV10": [2.2, 2.0, 1.9], "rev-vdW-DF2": [1.5, 1.4, 1.3], "optB88-vdW": [1.3, 1.3, 1.2], "HSE06-D3(BJ)": [0.7, 0.7, 0.8], "ωB97M-V": [-0.1, 0.1, 0.3], "spread": [2.3, 1.9, 1.6]}, "notes_on_the_results": {"doubts": ["One of its bonds parts where no saddle was located, so its saddle is that of another stage.", "The layer is crowded, in that its weakest molecule gains 0.3 eV less than a lone one in r²SCAN+rVV10. Any one molecule's loss can relieve that, so a fast loss may only thin the layer."]}}}}, "precursor_on_a_full_layer": {"W(110)": {"cell": "1.48 nm², with 161 atoms in the slab and its layer, 2×2 k-points and a cutoff of 540 eV", "whole_molecule": {"held_by": "bonding of its Al to an inhibitor's O", "shortest_distances_Å": {"its Al to an inhibitor's O": 1.9}, "height_of_its_Al_above_the_undisturbed_layer's_highest_heavy_atom_Å": 2.0, "bader_charge_of_the_bound_molecule_e": 0.01, "binding_energy_eV": {"r²SCAN+rVV10": -1.51, "rev-vdW-DF2": -1.26, "optB88-vdW": -1.5, "spread": "0.25 eV (17%)"}, "vibrations": "estimated", "desorption": {"log10_prefactor_per_second_at_250_C": 20.1, "log10_rate_constant_per_second": {"r²SCAN+rVV10": [2.9, 6.2, 8.4], "rev-vdW-DF2": [5.8, 8.6, 10.4], "optB88-vdW": [3.0, 6.3, 8.5], "spread": [2.9, 2.4, 2.0]}}}}, "SiO₂": {"note": "These take the layer as given, though r²SCAN+rVV10 doesn't show it to stay at 150 or 250 or 350 °C.", "cell": "1.45 nm², with 126 atoms in the slab and its layer, 1×1 k-points and a cutoff of 540 eV", "not_searched": ["The clean face's reaction AlMe₂(OiPr) → AlC₄H₁₀O* + CH₃* wasn't searched here."], "whole_molecule": {"held_by": "bonding of its Al to an inhibitor's O", "shortest_distances_Å": {"its Al to an inhibitor's O": 1.93}, "height_of_its_Al_above_the_undisturbed_layer's_highest_heavy_atom_Å": 0.4, "bader_charge_of_the_bound_molecule_e": 0.04, "binding_energy_eV": {"r²SCAN+rVV10": -1.46, "rev-vdW-DF2": -1.27, "optB88-vdW": -1.53, "HSE06-D3(BJ)": -1.44, "ωB97M-V": -1.46, "spread": "0.26 eV (18%)"}, "vibrations": "estimated", "desorption": {"log10_prefactor_per_second_at_250_C": 19.2, "log10_rate_constant_per_second": {"r²SCAN+rVV10": [3.1, 6.2, 8.2], "rev-vdW-DF2": [5.4, 8.1, 9.8], "optB88-vdW": [2.2, 5.5, 7.7], "HSE06-D3(BJ)": [3.4, 6.4, 8.5], "ωB97M-V": [3.1, 6.2, 8.3], "spread": [3.2, 2.6, 2.1]}}}, "fastest_reaction_by_r²SCAN+rVV10_at_250_C": {"equation": "O–H* + AlMe₂(OiPr) → O–AlMe₂* + iPrOH", "doubts": ["Some of these results are doubtful; see the notes after them."], "sort": "exchange of its OiPr with the face's O–H", "lengths_at_its_top_Å": {"O–H, parting": 1.7, "Al–O, forming": 2.54}, "reaction_energy_with_the_by_product_in_the_gas_eV": {"r²SCAN+rVV10": -0.92, "rev-vdW-DF2": -0.71, "optB88-vdW": -0.86, "HSE06-D3(BJ)": -0.91, "ωB97M-V": -0.94, "spread": "0.23 eV (25%)"}, "vibrations": "calculated and estimated", "log10_prefactor_per_second_at_250_C": 11.6, "notes_on_the_results": {"doubts": ["Its product is a lower form that another search met, perhaps at another place, and no path to that form was searched."]}}, "other_reactions": [{"equation": "O–H* + AlMe₂(OiPr) → O–AlMe(OiPr)* + CH₄", "doubts": ["Some of these results are doubtful; see the notes after them."], "r²SCAN+rVV10": {"reaction_energy_with_the_by_product_in_the_gas_eV": -2.46}, "notes_on_the_results": {"doubts": ["Its saddle wasn't followed down to the reactants and the products."]}}, {"equation": "[C₂H₃O₂]* + AlMe₂(OiPr) → Me* + [C₂H₃O₂]AlMe(OiPr), where the inhibitor's group is in square brackets", "doubts": ["Some of these results are doubtful; see the notes after them."], "r²SCAN+rVV10": {"reaction_energy_with_the_by_product_in_the_gas_eV": -1.09}, "notes_on_the_results": {"doubts": ["Its saddle wasn't followed down to the reactants and the products."]}}]}}, "precursor_on_a_layer_with_one_molecule_missing": {"W(110)": {"cell": "1.48 nm², with 154 atoms in the slab and its layer, 2×2 k-points and a cutoff of 540 eV", "not_searched": ["The products of a reaction in which its Al–C bond parts didn't keep their bonds as DFT relaxed them."], "whole_molecule": {"held_by": "no bond or hydrogen bond, going by distances", "shortest_distances_Å": {"its Al to an inhibitor's H": 2.75}, "height_of_its_Al_above_the_undisturbed_layer's_highest_heavy_atom_Å": 3.1, "bader_charge_of_the_bound_molecule_e": 0.0, "binding_energy_eV": {"r²SCAN+rVV10": -0.46, "rev-vdW-DF2": -0.37, "optB88-vdW": -0.57, "spread": "0.20 eV (43%)"}, "vibrations": "estimated", "desorption": {"log10_rate_constant_per_second": {"r²SCAN+rVV10": ["at once", "at once", "at once"], "rev-vdW-DF2": ["at once", "at once", "at once"], "optB88-vdW": [12.1, "at once", "at once"]}}}, "other_reactions": [{"equation": "[C₂H₃O₂]* + AlMe₂(OiPr) → Me* + [C₂H₃O₂]AlMe(OiPr)*, where the inhibitor's group is in square brackets", "notes_on_the_results": {"doubts": ["At 250 °C its product mostly falls back."]}}], "notes_on_the_results": {"doubts": ["The precursor binds less strongly here than on the full layer. That layer's pose was tried here too, less the missing molecule, and did worse than there."]}}, "SiO₂": {"note": "These take the layer as given, though r²SCAN+rVV10 doesn't show it to stay at 150 or 250 or 350 °C.", "cell": "1.45 nm², with 121 atoms in the slab and its layer, 1×1 k-points and a cutoff of 540 eV", "not_searched": ["The clean face's reaction AlMe₂(OiPr) → AlC₄H₁₀O* + CH₃* wasn't searched here."], "whole_molecule": {"held_by": "bonding of its Al to an inhibitor's O", "shortest_distances_Å": {"its Al to an inhibitor's O": 1.93}, "height_of_its_Al_above_the_undisturbed_layer's_highest_heavy_atom_Å": 0.4, "bader_charge_of_the_bound_molecule_e": 0.03, "binding_energy_eV": {"r²SCAN+rVV10": -1.44, "rev-vdW-DF2": -1.25, "optB88-vdW": -1.47, "HSE06-D3(BJ)": -1.38, "ωB97M-V": -1.43, "spread": "0.22 eV (15%)"}, "vibrations": "estimated", "desorption": {"log10_prefactor_per_second_at_250_C": 19.0, "log10_rate_constant_per_second": {"r²SCAN+rVV10": [3.2, 6.2, 8.3], "rev-vdW-DF2": [5.5, 8.1, 9.8], "optB88-vdW": [2.9, 6.0, 8.1], "HSE06-D3(BJ)": [3.9, 6.8, 8.7], "ωB97M-V": [3.4, 6.4, 8.4], "spread": [2.6, 2.1, 1.7]}}}, "fastest_reaction_by_r²SCAN+rVV10_at_250_C": {"equation": "O–H* + AlMe₂(OiPr) → O–AlMe₂* + iPrOH", "sort": "exchange of its OiPr with the face's O–H", "lengths_at_its_top_Å": {"O–H, parting": 1.08, "H–O, forming": 1.42, "Al–O, forming": 1.96}, "reaction_energy_with_the_by_product_in_the_gas_eV": {"r²SCAN+rVV10": -0.87, "rev-vdW-DF2": -0.72, "optB88-vdW": -0.83, "HSE06-D3(BJ)": -0.87, "ωB97M-V": -0.85, "spread": "0.15 eV (17%)"}, "desorption_barrier_of_the_by_product_eV": {"r²SCAN+rVV10": 1.03, "optB88-vdW": 1.22, "HSE06-D3(BJ)": 1.07, "ωB97M-V": 1.09}, "vibrations": "calculated and estimated", "log10_prefactor_per_second_at_250_C": 11.9}, "other_reactions": [{"equation": "O–H* + AlMe₂(OiPr) → O–AlMe(OiPr)* + CH₄", "r²SCAN+rVV10": {"reaction_energy_with_the_by_product_in_the_gas_eV": -2.65}}, {"equation": "[C₂H₃O₂]* + AlMe₂(OiPr) → Me* + [C₂H₃O₂]AlMe(OiPr), where the inhibitor's group is in square brackets", "doubts": ["Its way in between the inhibitors wasn't followed all the way from the gas, and may have a higher point.", "Some of these results are doubtful; see the notes after them."], "r²SCAN+rVV10": {"reaction_energy_with_the_by_product_in_the_gas_eV": -1.12}, "notes_on_the_results": {"doubts": ["Its saddle wasn't followed down to the reactants and the products."]}}]}}, "comparison": {"about": "These are calculated steps on ideal slabs, and no forecast of whether or where a film grows, even where the methods agree. A rule that we built on such steps called 22 of 50 published cases of selective deposition rightly (44%), where always saying “no selectivity” gets 25. What follows comes from the same states as the rates above. The precursor's uptake is how often an empty site gains it for at least a second. Where the bound molecule stays that long, every collision is assumed to count, less any that a calculated saddle before that state turns back. Otherwise it's the collisions times the chance of its likeliest reaction that leaves its central atom there. It has a range where a product can fall back or carry that atom off, or where the whole molecule, if it ignored its neighbours, would fill most sites but leaves within a second, as the further step that uses that state up takes a second or no time. Where r²SCAN+rVV10 has a by-product leave within that second, its calculated exit is the further step, and gives no range. By our own criterion the inhibitor stays where a lone molecule takes the layer's form within 100 s at 100 Pa, and then can't return to the gas within a second. A form that loses an H to a metal, or an acidic one to a bare metallic nitride's N or a metal's adsorbed O (whose hop to the metal is assumed), stays instead unless it's over 0.2 eV uphill in free energy, with that H adsorbed or gone as H₂ at 0.1 Pa, and always where we lack the H's energy. The layer is then taken to be complete, unless heat removes one of its molecules, or takes one over the top of a scission on a metal (other than a β hydrogen's), within a second, which may only thin it, and the precursor then has no rate. Nor has it where a form that wouldn't last crosses such a top, or loses one of two fragments other than H, sooner than it returns to the gas. Otherwise, where no form stays the surface is taken to be clean, though a few molecules may still break there, and where only another form does, whose layer wasn't calculated, the precursor has no rate. A layer is full by our own cut-off on what a further molecule gains, and a missing molecule's site is as it was before the inhibitor came. Further bonds, cross-links and reactions of a molecule's leftover ligands are left out, and only a few sorts of loss were searched. A form that has given off a by-product is assumed not to return, though on a hydroxylated oxide it might, by taking a neighbouring OH's proton.", "the_inhibitor's_fate": {"W(110)": {"note": "These leave out a possible way of decomposing, which wasn't searched.", "r²SCAN+rVV10": ["stays", "stays", "stays"], "rev-vdW-DF2": ["stays", "stays", "stays but may not fill its layer"], "optB88-vdW": ["stays", "stays", "stays"]}, "SiO₂": {"r²SCAN+rVV10": ["is thinned by heat", "is thinned by heat", "is thinned by heat"], "rev-vdW-DF2": ["is thinned by heat", "is thinned by heat", "is thinned by heat"], "optB88-vdW": ["is thinned by heat", "is thinned by heat", "is thinned by heat"], "HSE06-D3(BJ)": ["stays", "is thinned by heat", "is thinned by heat"], "ωB97M-V": ["is thinned by heat", "is thinned by heat", "is thinned by heat"]}}, "log10_of_the_precursor's_uptake_on_W(110)_over_that_on_SiO₂": {"without the inhibitor": {"r²SCAN+rVV10": [0.0, 0.0, 0.0], "rev-vdW-DF2": [0.0, 0.0, 0.0], "optB88-vdW": [0.0, 0.0, 0.0], "spread": [0.0, 0.0, 0.0]}}, "at_250_C": {"the inhibitor": "By r²SCAN+rVV10, on W(110) the inhibitor stays, and on SiO₂ it is thinned by heat. On W(110) the layer may decompose far sooner than calculated, by a scission that wasn't searched. On SiO₂ heat removes a better-held molecule of the layer in about 10^-3 s (C₂H₃O₂* + H* → AcOH, +1.6 eV), but that uses up the acidic H, and so only thins it. What that leaves can differ from the calculated gap. On SiO₂ H₂O removes a better-held molecule of the layer in very roughly 10^-2 s (C₂H₃O₂* + H₂O → AcOH + OH*, +0.1 eV). What that leaves can differ from the calculated gap.", "without the inhibitor": "By r²SCAN+rVV10, on W(110) the precursor binds by 3.0 eV and stays, and is assumed to be taken up at every collision, which is an upper limit, as any barrier on its way in is left out. On SiO₂ the precursor is taken up by reacting (O–H* + AlMe₂(OiPr) → O–AlMe₂* + iPrOH), at about 10^4 s⁻¹. On SiO₂ DFT didn't search for a barrier on the way to that path's start, so the rate may be too high. Its calculated uptake is within tenfold on the two by all 3 methods. It's over 1 s⁻¹ on both by all 3 methods."}}}